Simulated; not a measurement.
{"formula": "Ba4Zr3TiO12", "space_group": "P4/mmm", "property": "vacancy", "of": {"defect": "Ba vacancy", "charge": 0}, "method": {"name": "r²SCAN supercell, relaxed in a fixed cell", "program": "dft", "known_error": "In 25 pure metals the vacancy's energy was 0.3 eV from the measured one on average and up to 1.1 eV off, and five vacancies other than O's in compounds with a gap were 0.2 to 1.1 eV too low; no alloy or metallic compound was checked, and of magnetic compounds only two oxides, whose O vacancies were 0.3 and 0.9 eV too high."}, "notes": ["Only the neutral defect was calculated, though in a crystal with a gap a charged one may cost less.", "An element's sites are numbered in the order in which the structure lists them.", "The remaining notes are on the crystal's structure and ground state.", "The gap in r²SCAN is typically 20 to 30% too narrow, by our tests."], "values": {"formation_energy_with_its_atom_put_in_its_element_eV": null, "element_as": null, "change_of_net_moment_muB": null}, "structure": {"cell": {"a": 4.165, "c": 16.566}, "sites": [["Ba", "2g", 0, 0, 0.1278], ["Ba", "2g", 0, 0, 0.3831], ["Zr", "1c", 0.5, 0.5, 0], ["Zr", "2h", 0.5, 0.5, 0.2546], ["Ti", "1d", 0.5, 0.5, 0.5], ["O", "2e", 0, 0.5, 0.5], ["O", "2f", 0, 0.5, 0], ["O", "2h", 0.5, 0.5, 0.1276], ["O", "2h", 0.5, 0.5, 0.3836], ["O", "4i", 0, 0.5, 0.2544]], "relaxed_in": "r²SCAN", "starting_structure": "a calculated one from the Materials Project"}, "ground_state": {"method": "r²SCAN", "program": "dft", "energy_above_hull_meV_per_atom": 12, "magnetic_order": "none"}, "notes_on_the_results": {"notes": ["Its energy isn't settled. The crystal itself has a lower form, into which the defect lets it relax. With the atom put back, the supercell of 100 atoms relaxes to 9 meV per atom under the crystal, or 0.91 eV in all. There Ti has moved furthest, by 0.21 Å, and to within 0.1 Å the space group is Amm2. In a supercell of 100 atoms that repeats every 9.3 Å, the calculation gave 9.08 eV for the vacancy on Ba1, against bcc Ba (space group Im-3m). That is after 0.22 eV was taken off, by an estimate, for electrons or holes that crowd the bands. The vacancy is set against the supercell relaxed without it, which lies 0.91 eV under the undistorted crystal. A lone vacancy's energy in this crystal may be very different, so nothing here counts as a value. A learned potential (PET-OMat) finds the crystal itself ready to distort, as DFT does, so DFT started from the undistorted crystal. There was no general search for other minima, and one may be lower. Eight further starting structures for DFT had a new bond between two of the vacancy's anions. Those gave no clearly lower form."]}, "run_times": {"this_property": ["The learned potential PET-OMat, relaxations of a supercell with a vacancy (99 atoms, 2 defect positions): 81 s on 16 vCPUs (AMD EPYC).", "r²SCAN relaxation in a fixed cell, 13 runs (4 k-points): from 28 s (100 atoms, 6 steps) to 5.2 min (99 atoms, spin-polarised, 14 steps) on 16 vCPUs, summing to 16 min.", "r²SCAN single point, 23 runs: from 24 s to 87 s (both of those: 99 atoms, 4 k-points, spin-polarised) on 16 vCPUs, summing to 13 min.", "r²SCAN single point, 2 runs (20 atoms): 13 s (60 k-points) and 14 s (20 k-points) on 4 vCPUs.", "Together these used 8.1 vCPU-hours.", "Its runs, timed or not, include those on the perfect crystal, but not any shared ones behind its element's energy."]}}